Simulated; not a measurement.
{"formula": "LaRhH2", "space_group": "P4/mmm", "property": "relaxed structure and formation energy", "method": {"name": "r²SCAN", "program": "dft", "known_error": "On compounds other than oxides and halides in our tests, it missed measured formation enthalpies by 0.06 eV per atom and volumes by 1.6% on average. Its competing phases and elements may have used any of our builds. Put on one zero, their energies agreed within 0.13 meV per atom in nine of ten, but about one magnetic run in fifty ended in another state."}, "notes": ["A learned potential took the relaxation's first steps, and DFT finished it. No distortion of lower symmetry was looked for, except any that an order of spins or orbitals brings, so the crystal may be unstable against one.", "The hull is built from a list of measured and predicted phases of these elements, in the same method. Most of those were relaxed by a learned potential and then loosely by DFT, which in a few left the potential's cell as it was.", "In our tests the cohesive energies of 22 transition metals missed by 0.4 eV per atom on average, and a compound carries its elements' errors in proportion.", "The states at the Fermi level are averaged over about 0.1 eV.", "The formation energy leaves out zero-point energy, which matters with so much hydrogen.", "The formation energy is relative to double hcp La, fcc Rh and H₂ molecules.", "Our list of phases has no other structure of this formula, so none was compared."], "values": {"formation_energy_eV_per_atom": -0.645, "energy_above_hull_meV_per_atom": 31, "cohesive_energy_eV_per_atom": 4.16, "band_gap_eV": 0.0, "states_at_fermi_level_per_eV_per_atom": 0.35, "unenhanced_sommerfeld_coefficient_mJ_per_K2_per_mol_of_atoms": 0.83, "density_g_per_cm3": 7.71, "volume_Å3_per_atom": 13.13, "magnetic_order": "none", "dimensions_of_bonding": 3, "is_polar": false, "nearest_neighbours_Å": {"Rh–H": 1.85, "La–H": 2.66}, "neighbours": {"La": "8 H at 2.66 Å, 8 Rh at 3.24 Å and 6 La (4 at 3.71 and 2 at 3.82 Å)", "Rh": "4 H at 1.85 Å and 8 La at 3.24 Å", "H": "2 Rh at 1.85 Å (180° apart) and 4 La at 2.66 Å"}, "shortest_distances_of_other_pairs_Å": {"Rh–Rh": 3.71}, "lowest_mixture_of_other_formulas": [{"formula": "LaRhH4", "space_group": "Cmcm", "share_of_atoms": 0.409, "formation_energy_eV_per_atom": -0.609, "structure_is_from": "Alexandria"}, {"formula": "La2H5", "space_group": "I4_1/amd", "share_of_atoms": 0.318, "formation_energy_eV_per_atom": -0.716, "structure_is_from": "the Materials Project"}, {"formula": "LaRh2", "space_group": "Fd-3m", "share_of_atoms": 0.273, "formation_energy_eV_per_atom": -0.731, "structure_is_from": "the Materials Project"}], "energy_above_that_mixture_meV_per_atom": 31}, "structure": {"cell": {"a": 3.706, "c": 3.824}, "sites": [["La", "1a", 0, 0, 0], ["Rh", "1d", 0.5, 0.5, 0.5], ["H", "2e", 0, 0.5, 0.5]], "relaxed_in": "r²SCAN", "before_relaxation": {"source": "a calculated one, made by putting other elements into a structure from the Materials Project or the Crystallography Open Database and relaxing it with the learned potential PET-OMat", "space_group": "P4/mmm", "cell": {"a": 3.745, "c": 3.757}, "sites": [["La", "1a", 0, 0, 0], ["Rh", "1d", 0.5, 0.5, 0.5], ["H", "2e", 0, 0.5, 0.5]]}}, "notes_on_the_results": {"notes": ["Through its 8 H, La shares faces with 2 La, edges with 4 La and 8 Rh, and corners with 8 La. Through its 4 H, Rh shares edges with 8 La, and corners with 4 Rh (Rh–H–Rh 180°).", "No lower state came from starting with parallel or opposed spins."]}, "run_times": {"relaxation_and_ground_state": ["The learned potential PET-MAD, first guess at the structure, which DFT may not use (4 atoms): 11 s on 4 vCPUs (AMD EPYC).", "r²SCAN single point, 11 runs: from 3 s (4 atoms, 180 k-points, spin-polarised) to 9 s (4 atoms, 588 k-points, spin-polarised, light settings) on 4 vCPUs, summing to 48 s.", "r²SCAN relaxation (4 atoms, 686 k-points, 7 steps): 10 s on 4 vCPUs (Intel Xeon).", "r²SCAN relaxation (4 atoms, 3,888 k-points, 4 steps): 10 s on 16 vCPUs (Intel Xeon).", "r²SCAN single point with band energies (4 atoms, 810 k-points, bands at 356 k-points): 6 s on 4 vCPUs (Intel Xeon).", "Together these used 7.7 vCPU-minutes."]}}